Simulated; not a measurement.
{"subject": "Diffusion of one Ir adatom at an A step (with a square microfacet) of Ni(111)", "series": ["Adatoms at an A step (with a square microfacet) of Ni(111), in which the adatom changes", "Ir adatoms at an A step (with a square microfacet) of metals' close-packed faces, in which the substrate's metal changes"], "substrate": "The cell has Ni₈₀ and one adatom, in 10.05 × 10.36 Å at 90°, and is 24.1 Å high. It was cut from the fcc crystal (a = 3.554 Å in RPBE), with close-packed rows along x, and its lowest 40 atoms are held. The slab is the vicinal (3 2 2) face, whose straight steps have no kinks and lie only four or five rows apart. In RPBE the slab's moments of over 0.3 μB are all parallel. The clean slab was relaxed in each semilocal method, also from one random shake, which found nothing lower by over 0.02 eV. No other reconstruction was tried, whatever the real face does.", "method": {"RPBE": "Plane-wave PAW in the DFT code, with a cutoff of 420 eV (the middle of a smooth one), 3 × 3 k-points centred on Γ, Gaussian smearing of 0.15 eV extrapolated to zero, and a dipole correction. Spin is collinear, with a free moment. Each site and saddle is converged to 0.03 eV/Å on DFT's own forces, and each saddle's DFT curvature along its path is negative or nearly zero, unless a doubt says otherwise. Forces had an SCF tolerance of 1e-6 eV an atom, which is looser than the default. Each energy had the default, and the program's search for lower electronic states. In a magnetic slab that search keeps the order of the slab's moments.", "r²SCAN+rVV10": "Converged in the same way at its own lattice constant (-2.5%), with a cutoff of 570 eV. Its points began at RPBE's, and it had no search of its own for other sites or paths.", "search": "The learned potential PET-OMat-S v1.0.0, corrected to this case's 45 RPBE points, proposed the structures. From 18 unlike places it found 5 sites and traced 3 paths between sites, and 2 exchanges with one surface atom, of which DFT followed the lowest if it came within about 0.6 eV of the hops. Every energy here is DFT's, but which sites a saddle joins, and the stability of each point in other directions, rest on that corrected potential.", "left_out": "The energies have no zero-point or thermal part, and no spin–orbit coupling. The cell is neutral, and the surface has no defects but those named."}, "known_errors": ["Against 5 measured barriers along steps, r²SCAN+rVV10's median error is 35% (0.27 eV), and against 10 measured Ehrlich–Schwoebel barriers it is 0.15 eV (120% of their mean size), with 0.68 eV the worst. PBEsol's are 39% and 136%, and RPBE's 30% and 98%. Always guessing the median measured value would err by 18% and 0.05 eV (44%), so both miss our marks. It was noticed afterwards that one measured descent probably counts from a trap at the step's brink. Counted so, r²SCAN+rVV10's median error falls to 0.10 eV (85%), which still misses. Real steps have kinks, at which descent can be easier. On flat faces, mostly of metals, r²SCAN+rVV10's barriers have a median error of 26% against 87 measurements, which misses our mark of 20%.", "Against 26 measured adsorption energies of metal atoms, nearly all on metals, r²SCAN+rVV10's median error is 26% (0.53 eV; always guessing the measured median gives 15%), and it binds too strongly in 21. That misses our mark of 10%.", "A harder search from other starts, begun on another potential, was made for 7 random cases of this sort (1 slower one had not ended, and may do worse). It changed none of 27 barriers by over 0.03 eV, and 1 more had a value in only one of the searches. Rearranged structures are only met by chance, and it met one over 0.1 eV below the usual search's lowest in none of those cases.", "In 4 random cases at steps, one more layer with a finer k-mesh and more vacuum changed barriers by a mean of 0.02 eV (4% of their mean size) and at most 0.05 eV, and adsorption energies by a mean of 0.01 eV (1% or less of their mean size) and at most 0.01 eV. It changed one case's Ehrlich–Schwoebel barriers by more, from +0.09 to -0.06 eV by a hop, and from -0.07 to -0.16 by exchange. Wider terraces weren't tried. "], "meanings": "An adsorption energy is from the clean slab and the free atom, and is negative where the atom binds. The terrace's hop runs along the step, between the first and second rows behind the edge's own. A barrier for descending counts from the lowest site at the brink, or from the terrace's if the brink has none. An Ehrlich–Schwoebel barrier is the descent's saddle less that of the terrace's hop. In an exchange the adatom takes the place of an atom of the edge, and pushes it out to the step's foot. Exchange on the terrace and along the foot isn't covered, though on some (100) faces it is the terrace's easier move.", "energies_eV": {"barrier for hopping on the terrace": {"RPBE": 0.041}, "barrier for hopping along the step's foot": {"RPBE": 0.626, "r²SCAN+rVV10": 0.695}, "barrier for descending by a hop": {"RPBE": 0.859, "r²SCAN+rVV10": 0.883}, "Ehrlich–Schwoebel barrier, by a hop": {"RPBE": 0.651}, "barrier for descending by exchange": {"RPBE": 0.05, "r²SCAN+rVV10": 0.01}, "Ehrlich–Schwoebel barrier, by exchange": {"RPBE": -0.158}, "energy at the step's foot, from the terrace": {"RPBE": -1.255, "r²SCAN+rVV10": -1.462}, "adsorption energy at the step's foot": {"RPBE": -5.662, "r²SCAN+rVV10": -6.611}}, "rates_per_second": {"about": "At 25, 100, 250 and 400 °C, for crossing one copy of that saddle from the site that its barrier counts from, by transition-state theory with no tunnelling or recrossing. Every method takes RPBE's prefactors, which treat the adatom alone, on a held slab, as a quantum harmonic oscillator. The prefactors haven't been checked against measurements, and an error of 0.1 eV in a barrier changes a rate 49-fold at 25 °C and 5.6-fold at 400 °C.", "hopping on the terrace": {"prefactor": "1.9e12, 1.9e12, 1.9e12, 1.9e12 (from vibrations of 2.3, 2.4 and 4.5 THz at the site, and 2.8 and 4.4 THz across the saddle)", "RPBE": "3.9e11, 5.3e11, 7.7e11, 9.4e11", "r²SCAN+rVV10": "7.6e9, 2.3e10, 8.1e10, 1.6e11"}, "hopping along the step's foot": {"prefactor": "3.0e12, 2.9e12, 2.9e12, 2.9e12 (from vibrations of 2.8, 3.2 and 4.0 THz at the site, and 2.9 and 4.2 THz across the saddle)", "RPBE": "7.7e1, 1.0e4, 2.7e6, 6.0e7", "r²SCAN+rVV10": "5.3e0, 1.2e3, 5.9e5, 1.8e7"}, "descending by a hop": {"prefactor": "1.8e12, 1.8e12, 1.8e12, 1.8e12 (from vibrations of 1.7, 3.1 and 4.3 THz at the site, and 3.0 and 4.4 THz across the saddle)", "RPBE": "5.3e-3, 4.4e0, 9.4e3, 6.5e5", "r²SCAN+rVV10": "2.1e-3, 2.1e0, 5.5e3, 4.3e5"}, "descending by exchange": {"prefactor": "1.9e12, 1.9e12, 1.9e12, 1.9e12 (assumed to be that for hopping on the terrace, so these rates may be tenfold off or more)", "RPBE": "2.7e11, 4.0e11, 6.3e11, 8.0e11", "r²SCAN+rVV10": "1.3e12, 1.4e12, 1.5e12, 1.6e12"}}, "sites_and_saddles_in_RPBE": {"terrace site": {"nearest_neighbours_A": "2 Ni at 2.34, 1 Ni at 2.35", "distance_beyond_the_edge's_row_A": -2.78, "height_over_the_edge's_row_A": 1.86, "most_displaced_atom_of_the_slab": "Ni, by 0.12 Å", "adatom's_Bader_charge_e": -0.32, "adatom's_Hirshfeld_moment_muB_along_the_top_layer's": 1.61, "change_in_the_work_function_eV": -0.22, "atoms_around_the_adatom_A": "Ir 0.00 0.00 0.00; Ni 1.35 -1.07 -1.59; Ni -1.35 -1.07 -1.59; Ni 0.00 1.19 -2.03; Ni 0.00 -3.10 -1.25; Ni 2.53 1.10 -2.04; Ni -2.53 1.10 -2.04; Ni 0.00 -0.73 -3.76"}, "saddle on the terrace": {"energy_over_the_terrace_site_eV": 0.041, "nearest_neighbours_A": "2 Ni at 2.31, 1 Ni at 2.47", "distance_beyond_the_edge's_row_A": -3.29, "height_over_the_edge's_row_A": 1.84, "most_displaced_atom_of_the_slab": "Ni, by 0.21 Å", "adatom's_Bader_charge_e": -0.33, "adatom's_Hirshfeld_moment_muB_along_the_top_layer's": 1.54, "change_in_the_work_function_eV": -0.21, "adatom's_rough_share_of_the_motion_along_the_path": 0.74, "atoms_around_the_adatom_A": "Ir 0.00 0.00 0.00; Ni 0.95 0.71 -1.98; Ni -0.49 -1.70 -1.49; Ni -1.62 0.59 -1.78; Ni 2.03 -1.46 -1.39; Ni -0.39 2.75 -2.36; Ni -2.96 -1.55 -1.50; Ni 0.86 -3.66 -1.15; Ni 0.85 -1.23 -3.64; Ni 3.41 0.62 -1.95; Ni -0.39 0.90 -4.06; Ni -1.65 -1.23 -3.64"}, "site at the brink": {"energy_over_the_terrace_site_eV": -0.167, "nearest_neighbours_A": "1 Ni at 2.31, 1 Ni at 2.34, 1 Ni at 2.48, 1 Ni at 2.62", "distance_beyond_the_edge's_row_A": -0.79, "height_over_the_edge's_row_A": 1.68, "most_displaced_atom_of_the_slab": "Ni, by 0.53 Å", "adatom's_Bader_charge_e": -0.38, "adatom's_Hirshfeld_moment_muB_along_the_top_layer's": 1.44, "change_in_the_work_function_eV": -0.12, "atoms_around_the_adatom_A": "Ir 0.00 0.00 0.00; Ni 0.88 -1.54 -1.48; Ni -0.72 1.13 -1.91; Ni -1.79 -1.02 -1.37; Ni 1.75 0.89 -1.72; Ni -0.63 -0.91 -3.53; Ni 3.23 -1.12 -1.47; Ni -3.19 1.00 -1.87; Ni 0.59 3.11 -2.29; Ni 1.86 -0.91 -3.57"}, "saddle of the descent by a hop": {"energy_over_the_terrace_site_eV": 0.691, "nearest_neighbours_A": "2 Ni at 2.28", "distance_beyond_the_edge's_row_A": 1.04, "height_over_the_edge's_row_A": 1.59, "most_displaced_atom_of_the_slab": "Ni, by 0.13 Å", "adatom's_Bader_charge_e": -0.28, "adatom's_Hirshfeld_moment_muB_along_the_top_layer's": 1.72, "change_in_the_work_function_eV": -0.05, "adatom's_rough_share_of_the_motion_along_the_path": 0.95, "atoms_around_the_adatom_A": "Ir 0.00 0.00 0.00; Ni -1.36 0.66 -1.70; Ni 1.36 0.66 -1.70; Ni 0.00 2.75 -2.10; Ni -1.26 -1.23 -3.32; Ni 1.26 -1.23 -3.32; Ni 0.00 0.89 -3.82"}, "saddle of the descent by exchange": {"energy_over_the_terrace_site_eV": -0.118, "nearest_neighbours_A": "1 Ni at 2.31, 1 Ni at 2.37, 1 Ni at 2.48, 1 Ni at 2.50", "distance_beyond_the_edge's_row_A": -0.6, "height_over_the_edge's_row_A": 1.43, "most_displaced_atom_of_the_slab": "Ni, by 1.09 Å, with its neighbours 1 Ni at 2.24, 1 Ir at 2.31, 1 Ni at 2.34, 1 Ni at 2.51 Å", "adatom's_Bader_charge_e": -0.39, "adatom's_Hirshfeld_moment_muB_along_the_top_layer's": 1.39, "change_in_the_work_function_eV": -0.07, "adatom's_rough_share_of_the_motion_along_the_path": 0.33, "atoms_around_the_adatom_A": "Ir 0.00 0.00 0.00; Ni -0.82 -1.81 -1.17; Ni 0.99 1.33 -1.69; Ni -1.52 1.19 -1.55; Ni 2.05 -0.82 -1.18; Ni -2.94 -0.83 -1.21; Ni 0.94 -0.68 -3.32; Ni -1.54 -0.68 -3.30; Ni -0.29 3.35 -2.08; Ni 3.47 1.22 -1.65; Ni -0.30 1.48 -3.78"}, "site at the step's foot": {"energy_over_the_terrace_site_eV": -1.255, "nearest_neighbours_A": "2 Ni at 2.42, 2 Ni at 2.45, 1 Ni at 2.50", "distance_beyond_the_edge's_row_A": 2.16, "height_over_the_edge's_row_A": 0.02, "most_displaced_atom_of_the_slab": "Ni, by 0.09 Å", "adatom's_Bader_charge_e": -0.38, "adatom's_Hirshfeld_moment_muB_along_the_top_layer's": 1.29, "change_in_the_work_function_eV": -0.02, "atoms_around_the_adatom_A": "Ir 0.00 0.00 0.00; Ni 1.31 0.16 -2.03; Ni -1.32 0.16 -2.03; Ni 1.28 2.05 -0.39; Ni -1.28 2.05 -0.39; Ni 0.00 -1.95 -1.57; Ni 0.00 2.32 -2.51; Ni 2.53 -1.97 -1.63; Ni -2.53 -1.97 -1.64"}, "saddle along the step's foot": {"energy_over_the_terrace_site_eV": -0.629, "nearest_neighbours_A": "1 Ni at 2.33, 3 Ni at 2.46", "distance_beyond_the_edge's_row_A": 2.63, "height_over_the_edge's_row_A": -0.09, "most_displaced_atom_of_the_slab": "Ni, by 0.23 Å", "adatom's_Bader_charge_e": -0.35, "adatom's_Hirshfeld_moment_muB_along_the_top_layer's": 1.39, "change_in_the_work_function_eV": -0.04, "adatom's_rough_share_of_the_motion_along_the_path": 0.76, "atoms_around_the_adatom_A": "Ir 0.00 0.00 0.00; Ni 0.00 0.71 -2.22; Ni 1.27 -1.46 -1.52; Ni -1.28 -1.46 -1.52; Ni 0.00 2.43 -0.42; Ni 2.51 0.66 -1.97; Ni -2.52 0.66 -1.97; Ni 2.51 2.56 -0.41; Ni -2.51 2.56 -0.41; Ni 0.00 -3.61 -1.19; Ni 0.00 -1.16 -3.79; Ni 1.27 2.82 -2.51; Ni -1.27 2.82 -2.51"}}, "clean_surface": {"work_function_eV": {"RPBE": 4.68, "r²SCAN+rVV10": 4.78}, "largest_Hirshfeld_moment_of_an_atom_muB": {"RPBE": 0.77, "r²SCAN+rVV10": 0.92}}, "free_atom": {"moment_muB": {"RPBE": 3.0, "r²SCAN+rVV10": 3.0}}, "run_times": ["r²SCAN+rVV10 relaxation of a bulk metal in the DFT code (1 atoms): 9 s on 8 vCPUs (AMD EPYC).", "r²SCAN+rVV10 relaxation of a clean slab (80 atoms): 1,512 s on 16 vCPUs (Intel Xeon 6975P-C).", "RPBE relaxation of a bulk metal in the DFT code (1 atoms): 8 s on 8 vCPUs (AMD EPYC).", "RPBE relaxation of a clean slab, 2 runs (80 atoms): 69 to 337 s each on 16 vCPUs (AMD EPYC).", "search for sites and paths on the learned potential PET-OMat-S v1.0.0 (81 atoms): 269 s on 8 vCPUs (AMD EPYC).", "RPBE single points that steer the search in the DFT code, 7 runs (81 atoms): 85 to 402 s each on 16 vCPUs (AMD EPYC, Intel Xeon).", "search for sites and paths on the learned potential PET-OMat-S v1.0.0, corrected to the DFT points so far, 4 runs (81 atoms): 139 to 485 s each on 8 vCPUs (AMD EPYC, Intel Xeon).", "RPBE points that settle a minimum, and its search for lower states, in the DFT code, 4 runs (81 atoms): 387 to 1,170 s each on 16 vCPUs (AMD EPYC, Intel Xeon).", "RPBE points that settle a saddle, and its search for lower states, in the DFT code, 4 runs (81 atoms): 417 to 822 s each on 16 vCPUs (AMD EPYC, Intel Xeon).", "RPBE single point of a clean slab, with the search for lower states, in the DFT code (80 atoms): 314 s on 16 vCPUs (AMD EPYC).", "RPBE states of a free atom in the DFT code (1 atoms): 49 s on 8 vCPUs (AMD EPYC).", "RPBE single points for the adatom's vibrations in the DFT code, 6 runs (81 atoms): 324 to 941 s each on 16 vCPUs (AMD EPYC, Intel Xeon).", "r²SCAN+rVV10 single point of a clean slab, with the search for lower states, in the DFT code (80 atoms): 1,765 s on 16 vCPUs (AMD EPYC).", "r²SCAN+rVV10 states of a free atom in the DFT code (1 atoms): 242 s on 8 vCPUs (AMD EPYC).", "r²SCAN+rVV10 points that settle a minimum, and its search for lower states, in the DFT code, 3 runs (81 atoms): 1,330 to 2,972 s each on 16 vCPUs (AMD EPYC, Intel Xeon).", "r²SCAN+rVV10 points that settle a saddle, and its search for lower states, in the DFT code, 4 runs (81 atoms): 1,360 to 4,673 s each on 16 vCPUs (Intel Xeon).", "r²SCAN+rVV10 points that settle a minimum, and its search for lower states, in the DFT code (81 atoms): 62 s on one H100."]}